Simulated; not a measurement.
{"formula": "Sc2MgFe", "space_group": "P4/mmm", "property": "optical response and colour of a metal", "method": {"name": "r²SCAN", "program": "dft", "known_error": "In our tests on 21 metals, its reflectance near 633 nm missed the measured one by 4 percentage points in the median, but by 19 to 28 in copper, TiN and AuAl₂, and in an earlier test by 38 in VN."}, "notes": ["The spectrum is that of independent particles, without local fields or spin–orbit coupling. The free electrons' damping isn't calculated, but taken as 0.1 eV. The transitions between bands are smeared by 0.1 eV, and their lifetimes, which would smooth peaks and dips, are left out.", "A reflectance is a flat surface's at normal incidence, and the colour is that of its mirror reflection in daylight. They and ε are means over polarisations. The film is free-standing and has that mean ε, and the sunlight is AM1.5G. The sphere is far smaller than the wavelength, and a value for a range is a mean over photon energy. The dip is the lowest clear local minimum from 390 to 750 nm, and its place is only rough.", "These are the figures of the magnetic order that is given, and can change much with that order. The plasma energy and colour can be far off if the moments are false.", "The lowest plasmon is taken as the first energy at which ε₁ rises through zero with an ε₂ under 2, or under 5 if that zero is sharp. The strongest peak of energy loss can lie far higher. Over 8 eV ε₁ often grazes zero, so the plasmon can be many eV wide, and another zero could have counted. Its energy hasn't been tested against measurement.", "The remaining notes are on the crystal's structure and ground state.", "r²SCAN puts the magnetic metals Cr, Fe and Co too low in energy beside many of their compounds, so one that has been made can seem unstable, most of all where that element is among its competing phases.", "r²SCAN can give a metal moments that are too large, or that the real one lacks, and can choose the wrong order."], "structure": {"cell": {"a": 3.234, "c": 7.686}, "sites": [["Sc", "2g", 0, 0, 0.302], ["Mg", "1c", 0.5, 0.5, 0], ["Fe", "1d", 0.5, 0.5, 0.5]], "relaxed_in": "r²SCAN", "starting_structure": "a calculated one from the Alexandria database"}, "values": {"unscreened_plasma_energy_of_free_electrons_eV": 3.88, "least_unscreened_plasma_energy_over_polarisations_eV": 3.21, "polarisation_of_plasmon_and_onset": "across c", "lowest_plasmon_eV": 12.64, "interband_onset_eV": null, "reflectance_percent": {"450 nm": 54, "550 nm": 55, "633 nm": 53, "650 nm": 53}, "permittivity_at_633_nm": {"ε1": -0.62, "ε2": 18}, "dip_in_reflectance": {"wavelength_nm": 740, "reflectance_percent": 51}, "interband_ε2": {"0.5 eV": 49, "0.75 eV": 39, "1 eV": 25, "1.25 eV": 21, "1.5 eV": 17, "2 eV": 18, "3 eV": 9.5, "5 eV": 6.1}, "plasmonic_quality_−ε1/ε2_at_633_nm": 0.03, "colour_CIELAB": {"L*": 79, "a*": -2, "b*": 1, "C*": 2}, "sunlight_absorbed_by_an_opaque_piece_percent": 42, "daylight_through_a_10_nm_film_percent": 25, "width_of_hyperbolic_range_eV": 0.0, "absorption_of_a_small_sphere_in_water_um2_per_um3": {"400 to 700 nm": 20, "700 to 1350 nm": 6.8}, "mean_interband_ε2_from_800_to_2500_nm": 29}, "ground_state": {"method": "r²SCAN", "program": "dft", "energy_above_hull_meV_per_atom": 48, "magnetic_order": "ferromagnetic"}, "notes_on_the_results": {"notes": ["The free electrons' plasma energy is 3.88 eV (4.2 across c and 3.2 along c). The plasmon is given for light polarised across c, where the crystal conducts best. With the transitions between bands, the lowest plasmon lies at 12.64 eV, where that polarisation's ε₁ rises through zero and ε₂, with the free electrons' part, is 0.46.", "For light polarised across c, the ε₂ of the transitions between bands is already over 1 at 0.3 eV, the lowest energy that is looked at, so no onset is given. A clear window, in which it stays under 1 just above the plasmon, is looked for only where the plasmon lies under 5 eV.", "At 633 nm, by axis, ε is −1.9 + 16i across c and 1.9 + 23i along c. Depending on the polarisation, it reflects 53% across c and 55% along c, a contrast of 2 points.", "The absorption of a small sphere of it in water has no strong, clear peak between 0.5 and 5 eV, but rises to 82 μm² per μm³ by 5 eV. The sphere's plasmon needs ε₁ near −3.5 and a small ε₂.", "From 1.20 eV to 2.06 eV, ε₁ is negative for one polarisation and positive for another. But to count as hyperbolic it has to be larger in size than ε₂ in both, and no such range is 0.05 eV wide. Within that stretch it comes nearest at 1.59 eV, where ε is −3.4 + 15i across c and 4.3 + 19i along c."]}, "run_times": {"this_property": ["r²SCAN single point with independent-particle optics (4 atoms, 2,700 k-points, 1,350-point k-mesh for the optics, 65 bands, k·p interpolation between the k-points, spin-polarised): 86 s on 4 vCPUs (AMD EPYC)."]}}